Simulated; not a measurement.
{"formula": "Ca8MgGa2", "space_group": "Immm", "property": "plasma frequency and Fermi velocity", "method": {"name": "r²SCAN", "program": "The DFT code and BoltzTraP2 26.3.1", "known_error": "In our tests on 28 metals, its plasma frequencies missed the measured ones by 13% in the median and were mostly too high, most of all in the magnets Fe and FeSn, at 1.7 and 2.6 times the measured."}, "notes": ["BoltzTraP2 interpolated the bands from 1874 irreducible k-points. The sums over the Fermi surface are at 300 K, without spin–orbit coupling. The plasma frequency is Drude's, unscreened. All electrons are taken to have one mean free path λ, which isn't calculated. Correlations that make electrons heavier are left out.", "These are the figures of the magnetic order that is given, and can change much with that order."], "caution": "The crystal's structure or ground state is in some doubt; see the notes after the results.", "structure": {"cell": {"a": 5.193, "b": 8.868, "c": 15.487}, "sites": [["Ca", "4g", 0, 0.3177, 0], ["Ca", "4i", 0, 0, 0.1458], ["Ca", "8l", 0, 0.2076, 0.3377], ["Mg", "2b", 0, 0.5, 0.5], ["Ga", "4j", 0.5, 0, 0.3062]], "relaxed_in": "r²SCAN", "starting_structure": "a calculated one from the Alexandria database"}, "values": {"plasma_frequency_eV": 2.12, "rms_fermi_velocity_1e5_m_per_s": 3.53, "resistivity_times_mean_free_path_1e-16_ohm_m2": 42.0, "lowest_plasma_frequency_eV": 1.64, "highest_plasma_frequency_eV": 2.35, "resistivity_times_mean_free_path_along_best_axis_1e-16_ohm_m2": 35.3, "resistivity_times_mean_free_path_along_worst_axis_1e-16_ohm_m2": 62.1, "spin_polarisation_of_current_percent": 1}, "ground_state": {"method": "r²SCAN", "program": "dft", "energy_above_hull_meV_per_atom": 86, "magnetic_order": "ferromagnetic", "kind_of_order_is_decided_in_this_method": false}, "notes_on_the_results": {"notes": ["The plasma frequency is 2.35 eV along a, 2.30 along c and 1.64 along b, with a root mean square of 2.12.", "The resistivity times λ is 35.3 × 10⁻¹⁶ Ω m² along c, 37.1 along a and 62.1 along b, with a harmonic mean of 42.0.", "The mean plasma frequency is 1.50 eV for the majority spin and 1.49 eV for the minority spin, which add in squares. In these sums the two spins have 0.24 and 0.21 states per eV and atom, with root-mean-square velocities of 3.45 and 3.61 × 10⁵ m/s. With one relaxation time, the current's spin polarisation is 1%, in favour of the majority spin.", "The remaining notes are on the crystal's structure and ground state.", "The magnetic order is undecided, since the lowest states are too close to rank with confidence. DFT often gives a metal weak moments that the real one lacks, so this one's may not be real."]}, "run_times": {"this_property": ["r²SCAN single point with band energies, 10 runs (11 atoms, 240 k-points, spin-polarised): from 27 s (bands at 50 k-points) to 68 s (bands at 937 k-points) on 16 vCPUs (AMD EPYC), summing to 8.6 min.", "BoltzTraP2, band interpolation and Boltzmann transport, 5 runs (11 atoms, 20 bands): from 4 s (98 irreducible k-points) to 25 s (1,874 irreducible k-points) on 4 vCPUs (AMD EPYC), summing to 45 s.", "Together these used 2.3 vCPU-hours."]}}